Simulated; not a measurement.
{"formula": "La5Pd2In", "space_group": "I4/mcm", "property": "electric field gradients and quadrupole couplings", "method": {"name": "r²SCAN", "program": "our DFT code", "known_error": "These runs use our DFT code's usual PAW data, as the ground state did."}, "notes": ["The gradients are for atoms at rest. Vzz is the tensor's principal value of largest size. A coupling is the size of eQVzz/h, for the isotope's tabulated quadrupole moment Q (Stone, IAEA, INDC(NDS)-0833, 2021). A site's number counts its element's sites in the structure's order.", "Spin–orbit coupling is left out, which can move the gradients at and beside In. In our tests it moved some heavy elements' by next to nothing, and Bi's in Bi₂Se₃ by over half.", "The gradients are those of the magnetic state, whose order, uneven filling of the orbitals or slight distortion can give a site a gradient or an asymmetry that the structure's symmetry forbids. Where it makes a site's atoms differ, the largest is given. An NQR line leaves out the hyperfine field of that order, which would split it."], "caution": "Some of these results are doubtful; see the notes after them.", "structure": {"cell": {"a": 8.266, "c": 14.04}, "sites": [["La", "4c", 0, 0, 0], ["La", "16l", 0.1587, 0.6587, 0.1409], ["Pd", "8h", 0.3681, 0.8681, 0], ["In", "4a", 0, 0, 0.25]], "relaxed_in": "r²SCAN", "starting_structure": "a calculated one from the Alexandria database"}, "values": {"sites": {"La1": {"Vzz_1e21_V_per_m2": -4.59, "asymmetry": 0.0, "isotope": "139La", "quadrupole_coupling_size_MHz": 22.9, "highest_NQR_line_MHz": 4.9}, "La2": {"Vzz_1e21_V_per_m2": -6.39, "asymmetry": 0.78, "isotope": "139La", "quadrupole_coupling_size_MHz": 31.8, "highest_NQR_line_MHz": 6.38}, "Pd": {"Vzz_1e21_V_per_m2": -5.45, "asymmetry": 0.01, "isotope": "105Pd", "quadrupole_coupling_size_MHz": 86.9, "highest_NQR_line_MHz": 26.1}, "In": {"Vzz_1e21_V_per_m2": -2.81, "asymmetry": 0.0, "Vzz_axis": "along c (towards a neighbouring La)", "isotope": "115In", "quadrupole_coupling_size_MHz": 52.4, "highest_NQR_line_MHz": 8.73}}}, "ground_state": {"method": "r²SCAN", "program": "our DFT code", "energy_above_hull_meV_per_atom": 17, "magnetic_order": "ferromagnetic", "kind_of_order_is_decided_in_this_method": false}, "notes_on_the_results": {"notes": ["By Löwdin's projections in our DFT code, In's p orbital along the axis of Vzz holds 0.87 electrons, and the two across it 0.83 each on average. These counts move charge from anions to cations, so they compare only between sites with like neighbours, and to about 0.03 electron. In our tests an imbalance of under 0.2 electron followed the gradient poorly.", "The gradient at Pd is what is left of large parts that cancel. In our repeats of gradients over 0.3 × 10²¹ V/m² that passed our other checks, our DFT code's and VASP's sizes differed by over a quarter at 3 of 36 sites of Pd.", "At La1, La2 and Pd, a coarser mesh of k-points may change the gradient by up to a quarter, or by 0.04 × 10²¹ V/m² where it is small.", "The remaining notes are on the crystal's structure and ground state.", "The magnetic order is undecided, since the lowest states are too close to rank with confidence. DFT often gives a metal weak moments that the real one lacks, so this one's may not be real."]}, "run_times": {"this_property": ["Our DFT code, r²SCAN single point with electric field gradients (16 atoms, 432 k-points, spin-polarised): 6.3 min on 16 vCPUs (Intel Xeon).", "Our DFT code, r²SCAN single point with electric field gradients on a coarser k-mesh as a check (16 atoms, 200 k-points, spin-polarised): 8.5 min on 4 vCPUs (Intel Xeon).", "Our DFT code, r²SCAN single point (16 atoms, 200 k-points, spin-polarised): 2.8 min on 16 vCPUs (Intel Xeon).", "Together these used 3.0 vCPU-hours."]}}